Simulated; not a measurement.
{"formula": "CoGaIO6", "space_group": "P-31c", "property": "refractive index and optical absorption", "method": {"name": "r²SCAN by independent particles, moved to HSE06's gap, without excitons, local fields, phonons or spin–orbit coupling", "program": "dft", "known_error": "We have no test on magnets, and in our tests on 54 other crystals with direct gaps over 1.2 eV, it missed the refractive index measured below the gap by 3% on average."}, "notes": ["The onsets share the error of HSE06's gap. In our tests on 44 magnetic insulators of 3d metals, HSE06 missed the measured gap, mostly an edge of absorption, by 0.7 eV on average, and was usually too wide.", "The remaining notes are on the crystal's structure and ground state.", "r²SCAN can choose the wrong magnetic order, or give one to a crystal that really has none."], "caution": "Some of these results are doubtful; see the notes after them.", "structure": {"cell": {"a": 5.022, "c": 8.902}, "sites": [["Co", "2b", 0, 0, 0], ["Ga", "2c", "1/3", "2/3", 0.25], ["I", "2d", "2/3", "1/3", 0.25], ["O", "12i", 0.0127, 0.3596, 0.6328]], "relaxed_in": "r²SCAN", "starting_structure": "a calculated one from the Alexandria database"}, "values": {"refractive_index_at_long_wavelengths": 1.99, "electronic_permittivity": 3.94, "refractive_index_at_589_nm": 2.03, "refractive_index_at_589_nm_by_polarisation": {"across c": 2.05, "along c": 2.0}, "birefringence_at_long_wavelengths": 0.048, "birefringence_at_589_nm": 0.046, "abbe_number": 29, "onset_of_direct_absorption_at_1_per_μm_eV": 3.75, "onset_above_band_gap_eV": 0.69, "onset_of_direct_absorption_at_10_per_μm_eV": 4.32, "direct_absorption_at_589_nm_per_μm": 0, "efficiency_of_an_ideal_solar_cell_0.5_μm_thick_by_direct_absorption_percent": 0.8}, "ground_state": {"method": "r²SCAN", "program": "dft", "energy_above_hull_meV_per_atom": 86, "magnetic_order": "antiferromagnetic"}, "notes_on_the_results": {"notes": ["Every transition is moved up by 1.89 eV, which makes the least direct gap 3.15 eV, as in HSE06. The band gap in HSE06 is 3.05 eV, and without phonons nothing is absorbed between the two.", "The transition across r²SCAN's least direct gap, at Γ, is forbidden or nearly so: its Kane energy 2|p|²/m is under 0.01 eV. The first transition at that point whose mean Kane energy is 1 eV or more lies 1.67 eV higher.", "Direct absorption that is under 1 per μm, but can still matter in a thick piece, begins at the least direct gap of 3.15 eV.", "The polarisations' onsets lie close together: their spread, from where one reaches 1 per μm to where all do, is 0.06 eV.", "Up to 10 eV, the mean ε₂, smoothed by 0.1 eV, has peaks of 1.5 at 4.6 eV, 2.5 at 5.4 eV, 2.2 at 6.1 eV and 2.2 at 6.6 eV.", "Sunlight (AM1.5G) offers 1.6 mA/cm² above the band gap of 3.05 eV, of which a film 500 nm thick on a mirror, with no reflection at its front, absorbs 0.3 by direct transitions. With only the radiative loss of a perfect absorber with that gap, a film's efficiency would be 0.8%. That is as uncertain as the absorption near the edge.", "The shift exceeds the gap that it corrects, so the strength of the absorption near the edge is uncertain. Where that absorption is strong, the index is uncertain too, even at long wavelengths. In a magnet one shift for all transitions is crude, and those within an ion's own shell, which colour many such crystals, are missing. If p, d or f levels of I form a band edge, spin–orbit coupling mixes them, which can brighten a weak or forbidden transition, though not one that parity forbids.", "The remaining notes are on the crystal's structure and ground state.", "Without a U, the gap in r²SCAN of a compound with moments on an open d shell can be several times too narrow."]}, "run_times": {"this_property": ["HSE06 single point with band energies (18 atoms, 48 k-points, bands at 2 k-points, spin-polarised): 71 s on 16 vCPUs (Intel Xeon).", "r²SCAN single point with independent-particle optics (18 atoms, 320 k-points, 140 bands, k·p interpolation between the k-points, spin-polarised): 80 s on 16 vCPUs (Intel Xeon).", "r²SCAN single point with independent-particle optics (18 atoms, 320 k-points, 1 k-point for the optics, 33 empty bands, spin-polarised): 1.9 min on 16 vCPUs (Intel Xeon).", "Together these used 71 vCPU-minutes."]}}